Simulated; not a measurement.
{"formula": "Hf3Mn3Ge2Si", "space_group": "P-62m", "property": "optical response and colour of a metal", "method": {"name": "r²SCAN", "program": "dft", "known_error": "In our tests on 21 metals, its reflectance near 633 nm missed the measured one by 4 percentage points in the median, but by 19 to 28 in copper, TiN and AuAl₂, and in an earlier test by 38 in VN."}, "notes": ["The spectrum is that of independent particles, without local fields or spin–orbit coupling. The free electrons' damping isn't calculated, but taken as 0.1 eV. The transitions between bands are smeared by 0.1 eV, and their lifetimes, which would smooth peaks and dips, are left out.", "A reflectance is a flat surface's at normal incidence, and the colour is that of its mirror reflection in daylight. They and ε are means over polarisations. The film is free-standing and has that mean ε, and the sunlight is AM1.5G. The sphere is far smaller than the wavelength, and a value for a range is a mean over photon energy.", "These are the figures of the magnetic order that is given, and can change much with that order. The plasma energy and colour can be far off if the moments are false.", "The lowest plasmon is taken as the first energy at which ε₁ rises through zero with an ε₂ under 2, or under 5 if that zero is sharp. The strongest peak of energy loss can lie far higher. Over 8 eV ε₁ often grazes zero, so the plasmon can be many eV wide, and another zero could have counted. Its energy hasn't been tested against measurement.", "The remaining notes are on the crystal's structure and ground state.", "r²SCAN can give a metal moments that are too large, or that the real one lacks, and can choose the wrong order.", "r²SCAN's large moments on Mn made several metals' volumes over 5% too large in our tests."], "values": {"unscreened_plasma_energy_of_free_electrons_eV": 2.15, "least_unscreened_plasma_energy_over_polarisations_eV": 1.55, "polarisation_of_plasmon_and_onset": "along c", "lowest_plasmon_eV": 18.55, "interband_onset_eV": null, "reflectance_percent": {"450 nm": 43, "550 nm": 52, "633 nm": 52, "650 nm": 54}, "permittivity_at_633_nm": {"ε1": 2.9, "ε2": 21}, "interband_ε2": {"0.5 eV": 41, "0.75 eV": 30, "1 eV": 37, "1.25 eV": 27, "1.5 eV": 22, "2 eV": 20, "3 eV": 13, "5 eV": 9.6}, "colour_CIELAB": {"L*": 77, "a*": -1, "b*": 8, "C*": 8}, "sunlight_absorbed_by_an_opaque_piece_percent": 48, "daylight_through_a_10_nm_film_percent": 24, "width_of_hyperbolic_range_eV": 0.0, "absorption_of_a_small_sphere_in_water_um2_per_um3": {"400 to 700 nm": 14, "700 to 1350 nm": 4.6}, "mean_interband_ε2_from_800_to_2500_nm": 31}, "structure": {"cell": {"a": 6.687, "c": 3.762}, "sites": [["Hf", "3f", 0.41, 0, 0], ["Mn", "3g", 0.7613, 0, 0.5], ["Ge", "2d", "1/3", "2/3", 0.5], ["Si", "1a", 0, 0, 0]], "relaxed_in": "r²SCAN", "starting_structure": "a guess, made by putting other elements into another crystal's structure, and relaxing or resizing it with learned potentials"}, "ground_state": {"method": "r²SCAN", "program": "dft", "energy_above_hull_meV_per_atom": 0, "magnetic_order": "ferromagnetic"}, "notes_on_the_results": {"notes": ["The free electrons' plasma energy is 2.15 eV (1.6 across c and 3.0 along c). The plasmon is given for light polarised along c, where the crystal conducts best. That polarisation's ε₁ first rises through zero at 0.50 eV, but with an ε₂ of 52 that is too damped to count as a plasmon. The lowest zero that is sharp, or has little loss, is the plasmon at 18.55 eV.", "For light polarised along c, the ε₂ of the transitions between bands is already over 1 at 0.3 eV, the lowest energy that is looked at, so no onset is given. A clear window, in which it stays under 1 just above the plasmon, is looked for only where the plasmon lies under 5 eV.", "At 633 nm, depending on the polarisation, it reflects 53% across c and 51% along c, a contrast of 2 points.", "The absorption of a small sphere of it in water has no strong, clear peak between 0.5 and 5 eV, but rises to 42 μm² per μm³ by 5 eV. The sphere's plasmon needs ε₁ near −3.5 and a small ε₂.", "From 5.19 eV to 6.02 eV, ε₁ is negative for one polarisation and positive for another, and that is the widest of several such stretches. But to count as hyperbolic it has to be larger in size than ε₂ in both, and no such range is 0.05 eV wide. Within that stretch it comes nearest at 5.39 eV, where ε is 1.6 + 8.7i across c and −2.1 + 11i along c."]}, "run_times": {"this_property": ["r²SCAN single point with independent-particle optics (9 atoms, 832 k-points, 156 bands, k·p interpolation between the k-points, spin-polarised): 4.4 min on 4 vCPUs (AMD EPYC)."]}}